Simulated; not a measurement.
{"formula": "C16H15NO5S", "space_group": "P-1", "property": "effective masses", "method": {"name": "r²SCAN+rVV10 without spin–orbit coupling or phonons, as the bare bands' conductivity masses, averaged over each edge's carriers at 300 K", "program": "The DFT code and BoltzTraP2 26.3.1"}, "notes": ["A carrier's mass is the harmonic mean over directions.", "The distance to the next band is the least at one k-point, among the states within 0.1 eV of the edge.", "A density-of-states mass gives the effective density of states at 300 K, and can lie under the conductivity mass where a band isn't parabolic.", "Values are capped at 50 mₑ. A heavier mass is only rough, and the interpolation's noise can make it far too light.", "Coordinates of k are in the reciprocal axes of the conventional cell.", "The remaining notes are on the crystal's structure and ground state.", "In a crystal of molecules, the gap in r²SCAN+rVV10 was typically 35 to 45% narrower than by G₀W₀ in our tests."], "values": {"electron_mass_mₑ": 42, "electron_masses_by_direction_mₑ": {"along [1−10]": 15, "at 15° from [01−1]": "over 50", "at 6° from [111]": "over 50"}, "electron_density_of_states_mass_mₑ": 14, "effective_density_of_conduction_states_at_300_K_per_cm3": 1.3e+21, "conduction_bottom_at": "zone-boundary point k = (0, 0.5, 0)", "distance_to_the_next_conduction_band_eV": 0.03, "hole_mass_mₑ": 11, "hole_masses_by_direction_mₑ": {"at 24° from [1−1−1]": 5.7, "at 10° from [111]": 17, "at 21° from [01−1]": 33}, "hole_density_of_states_mass_mₑ": 9.3, "effective_density_of_valence_states_at_300_K_per_cm3": 7.1e+20, "valence_top_at": "near k = (0.39, −0.18, 0.26)", "distance_to_the_next_valence_band_eV": 0.17}, "structure": {"cell": {"a": 8.552, "b": 8.817, "c": 11.153, "alpha": 77.77, "beta": 87.45, "gamma": 63.59}, "sites": [["C", "2i", 0.0309, 0.0577, 0.282], ["C", "2i", 0.0578, 0.1944, 0.3009], ["C", "2i", 0.1116, 0.896, 0.3629], ["C", "2i", 0.1605, 0.1752, 0.4017], ["C", "2i", 0.2244, 0.8711, 0.4618], ["C", "2i", 0.2421, 0.0157, 0.4824], ["C", "2i", 0.2377, 0.3744, 0.9974], ["C", "2i", 0.2741, 0.6809, 0.1501], ["C", "2i", 0.2813, 0.8196, 0.067], ["C", "2i", 0.3326, 0.0021, 0.598], ["C", "2i", 0.336, 0.6955, 0.5313], ["C", "2i", 0.4077, 0.3562, 0.9451], ["C", "2i", 0.4316, 0.146, 0.7076], ["C", "2i", 0.4192, 0.493, 0.8617], ["C", "2i", 0.4228, 0.524, 0.1858], ["C", "2i", 0.4403, 0.7993, 0.0195], ["H", "2i", -0.0065, 0.3205, 0.2399], ["H", "2i", 0.0566, 0.925, 0.7924], ["H", "2i", 0.1446, 0.6494, 0.4179], ["H", "2i", 0.1715, 0.2861, 0.4191], ["H", "2i", 0.1385, 0.5092, 0.9772], ["H", "2i", 0.1886, 0.2984, 0.9591], ["H", "2i", 0.1644, 0.9397, 0.0377], ["H", "2i", 0.253, 0.3278, 0.097], ["H", "2i", 0.3044, 0.6165, 0.8352], ["H", "2i", 0.3385, 0.1461, 0.7775], ["H", "2i", 0.4146, 0.4148, 0.2468], ["H", "2i", 0.459, 0.6776, 0.572], ["H", "2i", 0.4409, 0.2677, 0.6884], ["H", "2i", 0.4456, 0.9048, 0.9516], ["H", "2i", 0.4412, 0.9643, 0.2635], ["O", "2i", 0.0643, 0.1498, 0.8626], ["O", "2i", 0.0721, 0.5414, 0.2486], ["O", "2i", 0.3054, 0.5705, 0.539], ["O", "2i", 0.3654, 0.8862, 0.6887], ["O", "2i", 0.3675, 0.1367, 0.5931], ["N", "2i", 0.081, 0.7574, 0.349], ["S", "2i", 0.0758, 0.7061, 0.2149]], "relaxed_in": "r²SCAN+rVV10", "starting_structure": "a measured one from the Crystallography Open Database"}, "ground_state": {"method": "r²SCAN+rVV10", "program": "dft", "energy_above_hull_meV_per_atom": 237, "magnetic_order": "none"}, "notes_on_the_results": {"notes": ["The conduction band comes within 0.02 eV of its bottom at a point near k = (0.39, −0.18, 0.26) too.", "Electrons, whose edge lies at the zone-boundary point k = (0, 0.5, 0): 15.1 mₑ along [1−10], 230 at 15° from [01−1] and 570 at 6° from [111], with a harmonic mean of 41.6. Their band comes within 0.02 eV of that edge at a point near k = (0.39, −0.18, 0.26), where the gap counts as direct. Their density-of-states mass, with all bands and valleys, is 14.0 mₑ. At the edge's own wavevector, the next band lies 0.12 eV higher. Among the states within 0.1 eV of the edge, that vertical distance falls to about 0.03 eV.", "The remaining notes are on the crystal's structure and ground state.", "Its volume ends 7% smaller than in the measured structure from which it began. The calculation leaves out thermal and zero-point expansion."], "on_the_method": {"known_error": "We have no test on crystals of molecules or on bands as narrow as its electrons' and holes', whose masses depend strongly on the functional, and whose real carriers often hop as small polarons."}}, "run_times": {"this_property": ["r²SCAN+rVV10 single point with band energies, 5 runs (76 atoms, 18 k-points): from 16 s (bands at 1 k-point) to 2.0 min (bands at 320 k-points) on 16 vCPUs (Intel Xeon), summing to 6.2 min.", "BoltzTraP2, band interpolation and Boltzmann transport (76 atoms, 6 bands, 259 irreducible k-points): 2 s on 4 vCPUs (Intel Xeon).", "Together these used 1.7 vCPU-hours."]}}